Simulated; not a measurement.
{"material": "amorphous Si₅₄H₄₆ at 1.951 g/cm³", "nominal_atomic_percent": {"H": 46.0, "Si": 54.0}, "how_its_cells_were_made": "Learned potentials (NEPs) cooled 6 melts of about 148 atoms (starting temperature 2000 to 2200 K) at 4.4 to 19 K/ps, at the stated density. Of several coolings of each, the amorphous one of lowest energy was annealed by the learned potential PET-MAD. The amorphous ones were 6 from NEP89. VASP, in r²SCAN+rVV10 without spin, then relaxed each glass's atoms at 0 K. Springs hindered gas molecules from forming while it was hot. The density is an input. So fast a quench leaves far more dangling bonds than a real film has, and the composition may really crystallise or unmix.", "cell": "Number 4 of 6. One cell's values scatter about the glass's.", "atoms_in_the_cell": {"H": 68, "Si": 79}, "structure": {"method": "A learned potential's quench, last relaxed in r²SCAN+rVV10 by our DFT code.", "cubic_cell_side_angstrom": 12.486, "positions_angstrom": {"H": [[11.46, 10.53, 6.26], [4.76, 7.25, 4.61], [10.99, 6.99, 1.0], [1.32, 0.98, 11.66], [10.99, 1.0, 1.92], [1.07, 8.78, 4.83], [3.32, 11.47, 9.59], [8.19, 2.96, 10.93], [0.14, 7.52, 6.27], [4.33, 10.38, 1.08], [3.04, 6.09, 3.02], [9.7, 12.17, 6.05], [0.51, 6.94, 12.11], [9.3, 3.33, 8.26], [10.34, 12.06, 9.22], [8.97, 12.03, 3.88], [4.43, 1.26, 8.84], [3.3, 8.51, 2.42], [11.03, 10.46, 3.84], [12.15, 5.31, 1.19], [12.31, 2.52, 10.61], [5.83, 5.37, 9.22], [2.78, 6.19, 12.47], [1.5, 4.11, 11.35], [2.2, 3.44, 1.48], [8.46, 10.63, 9.25], [3.09, 1.14, 10.67], [11.32, 0.15, 11.37], [0.51, 11.52, 11.01], [1.95, 10.22, 1.42], [0.03, 9.78, 0.11], [4.57, 10.85, 3.42], [10.63, 5.47, 5.99], [7.42, 11.41, 7.33], [3.53, 1.83, 2.04], [8.58, 1.09, 8.48], [3.15, 3.46, 3.83], [1.21, 0.06, 9.61], [4.3, 4.86, 11.3], [4.62, 7.47, 11.73], [2.62, 10.28, 4.05], [2.65, 6.65, 5.4], [5.33, 8.85, 2.62], [10.53, 10.98, 1.31], [6.98, 2.92, 8.66], [3.57, 11.42, 11.93], [9.97, 4.69, 10.16], [2.0, 12.24, 5.26], [5.08, 3.52, 9.46], [10.99, 0.72, 7.91], [2.92, 4.54, 9.64], [6.47, 1.0, 7.38], [9.09, 1.9, 6.3], [3.13, 0.03, 3.26], [0.18, 11.67, 2.56], [6.49, 11.81, 4.44], [9.08, 11.8, 11.32], [4.85, 12.36, 1.66], [7.03, 11.84, 0.16], [2.29, 12.26, 1.03], [7.31, 0.93, 11.6], [11.12, 5.88, 3.07], [1.01, 5.66, 2.04], [9.6, 1.58, 10.59], [3.83, 4.69, 1.04], [4.82, 7.48, 9.77], [11.32, 3.64, 8.96], [12.41, 12.31, 0.72]], "Si": [[7.78, 7.6, 8.85], [3.32, 1.78, 7.99], [4.44, 4.2, 4.02], [1.92, 7.39, 12.32], [10.06, 6.68, 12.36], [0.65, 8.05, 3.53], [6.3, 8.48, 7.31], [0.76, 7.02, 7.53], [9.92, 2.38, 5.16], [9.99, 10.77, 6.47], [9.85, 10.73, 8.77], [2.0, 8.77, 1.75], [2.28, 8.91, 10.59], [8.16, 0.22, 2.84], [8.56, 4.59, 8.03], [11.24, 4.13, 5.83], [9.65, 6.66, 7.84], [11.53, 7.11, 9.06], [12.22, 1.17, 7.21], [3.83, 10.62, 10.71], [4.05, 6.11, 5.27], [7.29, 3.98, 11.54], [0.04, 3.8, 11.33], [8.81, 3.68, 3.68], [6.3, 0.55, 10.58], [6.58, 8.77, 5.03], [4.37, 1.22, 6.03], [9.91, 0.53, 11.58], [5.06, 3.64, 10.95], [9.64, 1.24, 1.31], [7.15, 1.45, 8.62], [12.18, 3.43, 7.78], [9.28, 8.61, 2.94], [1.53, 10.58, 5.01], [6.11, 10.74, 10.2], [8.83, 9.31, 5.12], [8.41, 5.23, 0.61], [9.39, 10.03, 1.13], [10.97, 7.24, 3.67], [7.36, 8.84, 10.78], [7.07, 2.18, 3.35], [7.34, 11.09, 1.39], [4.31, 1.51, 11.42], [6.88, 4.58, 6.41], [6.4, 2.69, 1.21], [1.43, 4.8, 7.18], [7.31, 7.33, 3.32], [4.51, 11.44, 6.57], [9.64, 3.54, 1.57], [11.83, 3.88, 1.03], [5.88, 2.8, 5.21], [1.15, 0.62, 0.59], [9.66, 7.18, 5.6], [8.08, 5.66, 4.7], [1.6, 5.96, 3.36], [1.03, 2.58, 1.82], [9.48, 8.8, 11.66], [5.45, 10.74, 4.6], [2.37, 10.64, 7.21], [0.91, 4.39, 4.95], [0.35, 10.06, 11.16], [1.58, 0.2, 8.18], [2.39, 8.51, 8.27], [11.13, 5.5, 10.66], [1.01, 2.26, 4.09], [5.08, 4.51, 1.82], [3.3, 4.1, 8.27], [6.23, 10.71, 7.89], [2.77, 0.85, 4.43], [4.9, 5.49, 7.31], [5.92, 7.86, 12.32], [4.49, 7.53, 8.32], [11.75, 1.01, 4.91], [11.05, 9.19, 9.99], [4.61, 1.27, 1.19], [5.55, 9.58, 1.36], [7.25, 5.5, 9.69], [6.52, 6.29, 1.44], [12.14, 11.44, 3.92]]}}, "density": {"method": "It's an input.", "g_per_cm3": 1.95}, "pressure": {"method": "The static pressure at that density, in r²SCAN+rVV10 by our DFT code.", "known_error": "It was within 1.5 GPa of VASP's in 19 films. It depends on the quench, and isn't a prediction of a deposited film's stress.", "gpa": 5.4}, "thermal_conductivity": {"method": "Calculated by the harmonic theory of Allen and Feldman, in r²SCAN+rVV10 without spin, by our plane-wave PAW DFT code. That relaxed the cell's atoms again at its volume, to 0.003 eV/Å, and found its force constants by perturbation theory, at 500 eV and the k-point (¼, ¼, ¼). They were interpolated to 4×4×4 wavevectors, with the long-ranged forces of the Born charges. A mode's diffusivity sums its couplings to the others by the heat flux, and we gave that sum's delta function a Gaussian's standard deviation of 1.1 meV, which is four spacings of the lower half of the modes. The modes have Bose–Einstein statistics, and the structure is frozen at every temperature. Anharmonicity, the long free paths of sound waves, any electrons' heat and a film's interfaces are left out.", "known_error": "It failed its check, and can read far too low. For 17 films of silicon nitride, silicon and carbon at room temperature, it gave a median 0.7 of the measured value, and 0.4 to 1.0 for eight in ten. It told them apart no better than one constant does. Hydrogenated silicon came out at a third of the measured value, and a bulk diamond-like carbon at under a tenth. Three carbon films read 0.8 to 1.5 at room temperature, and 0.4 to 0.9 at 100 K.", "at_300_k_w_per_m_k": 0.528, "along_x_y_and_z_at_300_k_w_per_m_k": [0.48, 0.535, 0.569], "by_temperature_w_per_m_k": {"100 K": 0.316, "150 K": 0.401, "200 K": 0.458, "250 K": 0.499, "300 K": 0.528, "400 K": 0.564, "500 K": 0.583, "600 K": 0.595}}, "dielectric_response": {"method": "Perturbation theory in r²SCAN+rVV10 by our DFT code, on a shifted 2×2×2 mesh, with the ions' part from the harmonic modes at Γ. One soft mode can dominate that part in a cell.", "known_error": "These weren't checked against measurements, and defect levels in a quenched cell's gap can inflate them. In 16 cells the electronic constant was a median 7% above that of a method in VASP, and the static one 11%.", "electronic_dielectric_constant": 8.73, "static_dielectric_constant": 10.9, "mean_born_charges_e": {"H": -0.56, "Si": 0.48}}, "run_times": ["r²SCAN+rVV10 relaxation, perturbation theory with a field and Allen–Feldman sums in our DFT code (147 atoms): 2,104 s on 16 vCPUs (AMD EPYC)."]}